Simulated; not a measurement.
{"material": "amorphous La₀.₆B₀.₄O₁.₅ on monolayer WS₂", "family": "amorphous insulators on monolayer channels", "design": {"channel": "WS2", "host": "La", "guest": "B", "share": 0.4, "nitrogen": 0}, "what": "one periodic stack of amorphous La₀.₆B₀.₄O₁.₅ and monolayer WS₂, with two interfaces", "formula": "La28W12B18H8O73S24", "method": "A stack is periodic, with one perfect trigonal prismatic sheet of 12 formula units between the two faces of a film of the insulator. The film was melted and quenched alone by the learned potential PET-MAD, with every mass set to 25 u, and four hydrogens on each face, which extra anions balance (two H₂O in an oxide). Restraints kept it within 21 Å, the anions apart, and each hydrogen on an anion near its face. That potential, with D3's dispersion, laid the sheet on the film and set the stack's height. Then r²SCAN+rVV10 relaxed its atoms for up to about eight steps at Γ, and r²SCAN at one other k-point lined up the sheet and the film's middle by the potentials at their atoms. The insulator's edges are medians over 6 cells of the glass alone, which PET-MAD quenched and r²SCAN relaxed. They are from PBE0 with 1/ε∞ of exact exchange, in one snapshot of PET-MAD's zero-point and 300 K vibrations. The sheet is cut from the 2H crystal, as r²SCAN+rVV10 relaxes that. Its edges are the free sheet's in HSE06, each moved as spin–orbit coupling moves r²SCAN's. The code is our DFT code, but for the crystal, the spin–orbit shifts and the glass's ε∞, which are VASP's.", "check_against_measurements": {"summary": "This method failed its check, against 20 barriers for holes by photoemission on MoS₂ and WS₂ of one or more layers. A change of insulator was 1.31 eV off (root mean square), where 0.5 was allowed and predicting no change gives 1.28. The values were 1.0 eV off, and the worst, one each of TiO₂ and ZnO, 2.5 eV. Three changes of channel on silica were 0.95 eV off, against 0.57. Six conduction edges by internal photoemission were from 0.4 eV too low to 1.4 eV too high. These figures are from before hydrogen was tethered to the anions in the melt. The channel's gap, which the barrier for electrons subtracts, is unchecked, as are the density, the permittivity and the bonds.", "properties": {}}, "caveats": ["The barriers rest on the dipoles of the film's faces, which the potential and the assumed amount of hydrogen set, and the standard errors leave that out. The potential feels no long-range field, and nothing keeps a film unpolarised. So a stack's barriers are for the film's middle, between faces whose own can differ by 2 eV. An insulator that is grown on a sheet may meet it quite differently, and its screening of the sheet's gap isn't included.", "A stack has a gap if r²SCAN gives it over 0.3 eV at its one k-point. The others are averaged in, and the mean is unsound if they are the majority.", "By our own rule, a cell is partly crystallised if its cations' strongest Bragg peak is over half a perfect crystal's. Glassy ones have 0.15 to 0.4 of it, and some lie between.", "The hybrid's gaps of these glasses can miss those of real films by about 2 eV either way. Silica's is 9.9 eV against a measured 8.9 (Afanas'ev and Stesmans, 2000).", "The quick quench leaves defects in some films, such as molecules of water, or silicon with under four anions."], "this_stack": {"electron_barrier_ev": 3.575, "hole_barrier_ev": 0.74, "r2scan_gap_at_one_k_point_ev": 1.56}, "mean_of_all_stacks": {"electron_barrier_ev": 3.421, "hole_barrier_ev": 0.895, "percent_with_a_gap": 100.0}, "partly_crystallised": false, "strongest_bragg_peak_of_the_cations": 0.175, "closest_pair_across_without_hydrogen": {"atoms": "S–O", "angstrom": 2.94}, "hydrogens_on_no_anion": 0, "oxygens_with_two_or_more_hydrogens": 0, "quench_ps": 16.2, "structure_from_learned_potential": {"lattice_angstrom": [[10.97, 0.0, 0.0], [-5.485, 9.5, 0.0], [0.0, 0.0, 23.979]], "sites_fractional": [["W", 0.152, 0.6476, 0.0556], ["S", 0.8194, 0.3144, 0.9894], ["S", 0.8186, 0.3153, 0.1187], ["W", 0.3187, 0.9812, 0.0557], ["S", 0.9875, 0.6489, 0.9893], ["S", 0.9855, 0.6479, 0.1203], ["W", 0.149, 0.1448, 0.0561], ["S", 0.8179, 0.8133, 0.99], ["S", 0.8189, 0.8146, 0.1207], ["W", 0.3189, 0.4812, 0.0567], ["S", 0.9848, 0.1467, 0.99], ["S", 0.9837, 0.1466, 0.1209], ["W", 0.4859, 0.8139, 0.0557], ["S", 0.1522, 0.4796, 0.9912], ["S", 0.1512, 0.4809, 0.1212], ["W", 0.486, 0.3137, 0.0557], ["S", 0.1526, 0.9814, 0.9901], ["S", 0.1517, 0.9798, 0.1211], ["W", 0.652, 0.6478, 0.0558], ["S", 0.316, 0.3122, 0.9929], ["S", 0.3183, 0.3122, 0.1203], ["W", 0.818, 0.9806, 0.0551], ["S", 0.4848, 0.6459, 0.9909], ["S", 0.4857, 0.6479, 0.1215], ["W", 0.6515, 0.1476, 0.0544], ["S", 0.3197, 0.815, 0.9912], ["S", 0.3191, 0.8142, 0.1205], ["W", 0.8201, 0.4823, 0.0545], ["S", 0.484, 0.1477, 0.9896], ["S", 0.4859, 0.1475, 0.1202], ["W", 0.9854, 0.8139, 0.0551], ["S", 0.6515, 0.4809, 0.9907], ["S", 0.6531, 0.4814, 0.1203], ["W", 0.9849, 0.3127, 0.0555], ["S", 0.6509, 0.9798, 0.9894], ["S", 0.6518, 0.9825, 0.1201], ["La", 0.9346, 0.236, 0.3792], ["O", 0.6267, 0.7833, 0.5077], ["O", 0.8445, 0.3378, 0.4421], ["B", 0.151, 0.1094, 0.5501], ["La", 0.1983, 0.5184, 0.2776], ["La", 0.4925, 0.2837, 0.6898], ["B", 0.7447, 0.2692, 0.4805], ["O", 0.4596, 0.1667, 0.2743], ["La", 0.051, 0.7326, 0.8345], ["La", 0.4897, 0.0902, 0.5537], ["O", 0.808, 0.7362, 0.7039], ["B", 0.8789, 0.6573, 0.6977], ["O", 0.1509, 0.6268, 0.5867], ["O", 0.5881, 0.3148, 0.5973], ["La", 0.1659, 0.9954, 0.4296], ["O", 0.1957, 0.3411, 0.3698], ["La", 0.4731, 0.8937, 0.8367], ["O", 0.9738, 0.3552, 0.2992], ["La", 0.8275, 0.3606, 0.6192], ["O", 0.8357, 0.5046, 0.8513], ["O", 0.0714, 0.6307, 0.2558], ["O", 0.4109, 0.811, 0.7463], ["La", 0.1714, 0.4027, 0.8471], ["O", 0.5718, 0.9529, 0.5906], ["B", 0.8079, 0.8253, 0.6614], ["O", 0.3382, 0.4812, 0.7728], ["O", 0.2926, 0.8809, 0.5321], ["La", 0.6021, 0.6327, 0.263], ["O", 0.1851, 0.8423, 0.6595], ["La", 0.5569, 0.7042, 0.7406], ["O", 0.1176, 0.3137, 0.4619], ["O", 0.6953, 0.8453, 0.6596], ["La", 0.4304, 0.6325, 0.4187], ["O", 0.7293, 0.8427, 0.3785], ["O", 0.8765, 0.6007, 0.6469], ["O", 0.3201, 0.6503, 0.8802], ["La", 0.4117, 0.7246, 0.5672], ["O", 0.0944, 0.1809, 0.576], ["O", 0.9281, 0.813, 0.3946], ["La", 0.065, 0.8505, 0.2911], ["O", 0.6037, 0.4084, 0.2523], ["O", 0.6458, 0.3772, 0.3796], ["O", 0.1013, 0.5519, 0.7964], ["O", 0.8127, 0.7249, 0.5178], ["O", 0.4598, 0.1394, 0.3979], ["O", 0.2269, 0.0662, 0.6906], ["O", 0.417, 0.0459, 0.6582], ["B", 0.2753, 0.9776, 0.6697], ["B", 0.1284, 0.031, 0.7351], ["La", 0.1788, 0.6425, 0.707], ["O", 0.3509, 0.372, 0.6472], ["O", 0.8488, 0.1512, 0.6341], ["La", 0.0894, 0.2576, 0.6665], ["La", 0.4444, 0.9648, 0.319], ["B", 0.1492, 0.6846, 0.3696], ["La", 0.8236, 0.0028, 0.5613], ["O", 0.2927, 0.1509, 0.5506], ["O", 0.9346, 0.531, 0.538], ["O", 0.9462, 0.0325, 0.4144], ["B", 0.412, 0.411, 0.7739], ["La", 0.0264, 0.7796, 0.5757], ["O", 0.0592, 0.9896, 0.5215], ["O", 0.3034, 0.481, 0.5181], ["O", 0.455, 0.76, 0.2618], ["B", 0.2144, 0.3121, 0.4231], ["B", 0.5741, 0.2634, 0.4128], ["O", 0.5589, 0.4873, 0.7666], ["O", 0.6935, 0.952, 0.7718], ["O", 0.0034, 0.6038, 0.3712], ["O", 0.343, 0.4154, 0.2474], ["O", 0.5709, 0.7241, 0.8432], ["O", 0.2323, 0.625, 0.3642], ["O", 0.1865, 0.065, 0.338], ["O", 0.0089, 0.4111, 0.6875], ["O", 0.3484, 0.2677, 0.7708], ["O", 0.514, 0.5766, 0.599], ["O", 0.3563, 0.5928, 0.6605], ["La", 0.854, 0.4838, 0.2889], ["La", 0.3098, 0.131, 0.8532], ["B", 0.0569, 0.5306, 0.5514], ["O", 0.1269, 0.1668, 0.8663], ["O", 0.6065, 0.5734, 0.4686], ["O", 0.6924, 0.2632, 0.7016], ["B", 0.1638, 0.401, 0.5084], ["La", 0.6831, 0.5774, 0.8627], ["O", 0.9138, 0.8892, 0.6244], ["La", 0.9184, 0.0159, 0.8201], ["B", 0.6614, 0.9223, 0.3718], ["O", 0.525, 0.8602, 0.3891], ["O", 0.0598, 0.4084, 0.5376], ["La", 0.8585, 0.3749, 0.78], ["B", 0.228, 0.7778, 0.4915], ["O", 0.2111, 0.8304, 0.3655], ["La", 0.4629, 0.3904, 0.5359], ["O", 0.2795, 0.9062, 0.8625], ["O", 0.3151, 0.2828, 0.4384], ["O", 0.4828, 0.5506, 0.3404], ["O", 0.2917, 0.7043, 0.4769], ["B", 0.5733, 0.2724, 0.2504], ["La", 0.8516, 0.5817, 0.4448], ["B", 0.4071, 0.5125, 0.6367], ["O", 0.6808, 0.2423, 0.2347], ["O", 0.944, 0.6392, 0.7419], ["O", 0.7427, 0.1934, 0.5251], ["La", 0.6323, 0.0209, 0.6898], ["O", 0.8789, 0.7913, 0.8524], ["O", 0.1002, 0.7584, 0.4735], ["O", 0.1328, 0.9621, 0.7808], ["O", 0.6155, 0.2765, 0.472], ["O", 0.5625, 0.1566, 0.8297], ["O", 0.945, 0.248, 0.8183], ["O", 0.4321, 0.3981, 0.8762], ["O", 0.7173, 0.0469, 0.3451], ["B", 0.6837, 0.6974, 0.4995], ["La", 0.3862, 0.2953, 0.3326], ["B", 0.8698, 0.898, 0.3963], ["O", 0.0349, 0.0782, 0.7307], ["O", 0.8286, 0.6882, 0.2763], ["O", 0.2792, 0.8982, 0.2452], ["H", 0.725, 0.2763, 0.1985], ["H", 0.4509, 0.7959, 0.2255], ["H", 0.3308, 0.3655, 0.2128], ["H", 0.2304, 0.7987, 0.235], ["H", 0.4811, 0.6655, 0.8626], ["H", 0.6211, 0.2122, 0.8604], ["H", 0.3009, 0.6698, 0.9171], ["H", 0.4074, 0.399, 0.9147]]}, "structure_after_r2scan": {"lattice_angstrom": [[10.97, 0.0, 0.0], [-5.485, 9.5, 0.0], [0.0, 0.0, 23.979]], "sites_fractional": [["W", 0.1196, 0.6147, 0.0589], ["S", 0.7871, 0.2818, 0.9925], ["S", 0.7874, 0.2822, 0.1229], ["W", 0.2858, 0.9483, 0.0594], ["S", 0.9548, 0.616, 0.9924], ["S", 0.9532, 0.615, 0.1242], ["W", 0.1171, 0.1125, 0.0584], ["S", 0.7865, 0.7812, 0.9927], ["S", 0.7862, 0.782, 0.1237], ["W", 0.2866, 0.4481, 0.0583], ["S", 0.9525, 0.114, 0.9922], ["S", 0.9517, 0.1138, 0.124], ["W", 0.4525, 0.7811, 0.0584], ["S", 0.1199, 0.4481, 0.9928], ["S", 0.1203, 0.4477, 0.124], ["W", 0.4534, 0.281, 0.0583], ["S", 0.1198, 0.9475, 0.9929], ["S", 0.1183, 0.9472, 0.1246], ["W", 0.6197, 0.6149, 0.0583], ["S", 0.2838, 0.2786, 0.9939], ["S", 0.2855, 0.2795, 0.1231], ["W", 0.7858, 0.9484, 0.058], ["S", 0.4535, 0.615, 0.9929], ["S", 0.453, 0.6144, 0.124], ["W", 0.6191, 0.1149, 0.0579], ["S", 0.286, 0.7831, 0.9944], ["S", 0.2859, 0.7807, 0.1247], ["W", 0.7882, 0.4497, 0.0579], ["S", 0.4512, 0.1136, 0.9927], ["S", 0.4538, 0.1155, 0.1242], ["W", 0.9531, 0.7808, 0.0584], ["S", 0.6211, 0.4486, 0.9927], ["S", 0.6204, 0.4487, 0.1231], ["W", 0.9537, 0.2807, 0.0581], ["S", 0.6183, 0.9476, 0.9922], ["S", 0.6196, 0.949, 0.1235], ["La", 0.9563, 0.2391, 0.3833], ["O", 0.6364, 0.7891, 0.5037], ["O", 0.8674, 0.3564, 0.4378], ["B", 0.1692, 0.1197, 0.5514], ["La", 0.212, 0.5272, 0.2764], ["La", 0.5043, 0.2902, 0.6873], ["B", 0.7648, 0.285, 0.4756], ["O", 0.4334, 0.169, 0.2713], ["La", 0.0532, 0.743, 0.8313], ["La", 0.5083, 0.1004, 0.5494], ["O", 0.8152, 0.7424, 0.7019], ["B", 0.8869, 0.6654, 0.6955], ["O", 0.169, 0.651, 0.5812], ["O", 0.6029, 0.3236, 0.5952], ["La", 0.1983, 0.0184, 0.439], ["O", 0.228, 0.3926, 0.3806], ["La", 0.4804, 0.9013, 0.8352], ["O", 0.9914, 0.3673, 0.3059], ["La", 0.8405, 0.3682, 0.6161], ["O", 0.8392, 0.5122, 0.8506], ["O", 0.0696, 0.5885, 0.2323], ["O", 0.4155, 0.8161, 0.7462], ["La", 0.1841, 0.4141, 0.8462], ["O", 0.5849, 0.9615, 0.5869], ["B", 0.8079, 0.8285, 0.6593], ["O", 0.3446, 0.4806, 0.7715], ["O", 0.329, 0.9113, 0.5059], ["La", 0.6124, 0.6316, 0.2593], ["O", 0.1916, 0.855, 0.6551], ["La", 0.5616, 0.7096, 0.7407], ["O", 0.1286, 0.3129, 0.4691], ["O", 0.6954, 0.8486, 0.6626], ["La", 0.4502, 0.653, 0.4148], ["O", 0.7387, 0.8539, 0.3772], ["O", 0.8851, 0.6073, 0.6452], ["O", 0.3177, 0.6479, 0.8928], ["La", 0.4269, 0.7331, 0.5633], ["O", 0.1142, 0.1931, 0.5761], ["O", 0.9422, 0.8406, 0.401], ["La", 0.0548, 0.8819, 0.3049], ["O", 0.6208, 0.4018, 0.2475], ["O", 0.6665, 0.3948, 0.3751], ["O", 0.1163, 0.5691, 0.7966], ["O", 0.8215, 0.7285, 0.5135], ["O", 0.4719, 0.1616, 0.3937], ["O", 0.2409, 0.0785, 0.69], ["O", 0.4274, 0.0537, 0.6549], ["B", 0.2856, 0.989, 0.6664], ["B", 0.1426, 0.0439, 0.7341], ["La", 0.1908, 0.6571, 0.7032], ["O", 0.3681, 0.3846, 0.6459], ["O", 0.8622, 0.1603, 0.631], ["La", 0.1033, 0.2711, 0.6645], ["La", 0.4481, 0.965, 0.3132], ["B", 0.1746, 0.7311, 0.3613], ["La", 0.8437, 0.0188, 0.5514], ["O", 0.3104, 0.1618, 0.547], ["O", 0.9469, 0.5377, 0.5355], ["O", 0.9095, 0.027, 0.4385], ["B", 0.4227, 0.4147, 0.7736], ["La", 0.0251, 0.7803, 0.5736], ["O", 0.075, 0.9958, 0.5253], ["O", 0.3155, 0.4866, 0.5226], ["O", 0.4771, 0.7727, 0.255], ["B", 0.2362, 0.3373, 0.4304], ["B", 0.5923, 0.2816, 0.4084], ["O", 0.5697, 0.4962, 0.768], ["O", 0.6977, 0.9604, 0.7739], ["O", 0.0293, 0.6512, 0.3553], ["O", 0.3508, 0.4156, 0.2459], ["O", 0.567, 0.7286, 0.8457], ["O", 0.2672, 0.6852, 0.3506], ["O", 0.1644, 0.0988, 0.3497], ["O", 0.0224, 0.4247, 0.6858], ["O", 0.3648, 0.2723, 0.7723], ["O", 0.5308, 0.5916, 0.5984], ["O", 0.3647, 0.6013, 0.6582], ["La", 0.8708, 0.4879, 0.2821], ["La", 0.3129, 0.1335, 0.8538], ["B", 0.0717, 0.544, 0.5499], ["O", 0.1313, 0.1729, 0.8699], ["O", 0.6166, 0.5816, 0.4632], ["O", 0.7046, 0.272, 0.7015], ["B", 0.1756, 0.405, 0.5144], ["La", 0.6858, 0.5837, 0.8625], ["O", 0.9069, 0.8892, 0.6196], ["La", 0.9245, 0.0277, 0.8176], ["B", 0.6772, 0.94, 0.3696], ["O", 0.5402, 0.8836, 0.3861], ["O", 0.0736, 0.4172, 0.5438], ["La", 0.8765, 0.3917, 0.7763], ["B", 0.2406, 0.7826, 0.481], ["O", 0.2312, 0.8755, 0.3694], ["La", 0.4836, 0.4055, 0.5351], ["O", 0.2797, 0.9024, 0.8676], ["O", 0.3357, 0.3027, 0.4416], ["O", 0.4987, 0.5635, 0.3368], ["O", 0.2893, 0.6922, 0.4722], ["B", 0.563, 0.2607, 0.2525], ["La", 0.8683, 0.5954, 0.4391], ["B", 0.4215, 0.5248, 0.635], ["O", 0.6506, 0.197, 0.247], ["O", 0.9539, 0.6488, 0.7398], ["O", 0.762, 0.206, 0.5194], ["La", 0.6468, 0.0313, 0.6863], ["O", 0.8785, 0.8002, 0.8529], ["O", 0.1071, 0.76, 0.47], ["O", 0.1457, 0.9733, 0.7801], ["O", 0.6361, 0.2916, 0.4671], ["O", 0.5581, 0.153, 0.8411], ["O", 0.9611, 0.262, 0.8151], ["O", 0.4336, 0.4005, 0.8807], ["O", 0.742, 0.0639, 0.3428], ["B", 0.6936, 0.7036, 0.4949], ["La", 0.3902, 0.3083, 0.3369], ["B", 0.8664, 0.9088, 0.4076], ["O", 0.049, 0.0909, 0.7297], ["O", 0.8401, 0.697, 0.2729], ["O", 0.2403, 0.8708, 0.2539], ["H", 0.7143, 0.2234, 0.2158], ["H", 0.4726, 0.8035, 0.2177], ["H", 0.3334, 0.3492, 0.2163], ["H", 0.1878, 0.7744, 0.2389], ["H", 0.4808, 0.6714, 0.867], ["H", 0.6372, 0.234, 0.8578], ["H", 0.2679, 0.6986, 0.9006], ["H", 0.4025, 0.3997, 0.9183]]}, "definitions": "The barrier for holes is the channel's valence edge less the insulator's, and that for electrons is the insulator's conduction edge less the channel's. By our own rule, the glass's valence edge passes over one filled level for every 20 anions, which in oxides usually puts it 0.2 to 0.7 eV under the highest, and with nitrogen can put it further. Its conduction edge passes over up to as many empty levels that are spread over fewer than ten atoms.", "run_times": ["r²SCAN and HSE06 on the channel in our DFT code, 2 runs (3 to 12 atoms): 22 to 28 s each on 16 vCPUs (AMD EPYC, Intel Xeon).", "melt, quench and vibrations of the glass with PET-MAD, 6 runs (100 atoms): 2,052 to 2,520 s each on 4 vCPUs (AMD EPYC).", "r²SCAN relaxation of the glass in our DFT code, 6 runs (100 atoms): 241 to 827 s each on 16 vCPUs (AMD EPYC).", "levels of the glass in our DFT code, once with HSE06 and twice with dielectric-dependent PBE0, 6 runs (100 atoms): 228 to 467 s each on 16 vCPUs (AMD EPYC).", "melt and quench of the film with PET-MAD, 16 runs (127 atoms): 1,413 to 3,578 s each on 4 vCPUs (AMD EPYC).", "relaxation of the sheet on the film with PET-MAD and D3, 16 runs (163 atoms): 256 to 746 s each on 4 vCPUs (AMD EPYC, Intel Xeon).", "r²SCAN+rVV10 relaxation of the stack in our DFT code, 16 runs (163 atoms): 65 to 200 s each on 16 vCPUs (AMD EPYC)."]}